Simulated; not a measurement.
{"formula": "Ir2AuZn3", "space_group": "Cmmm", "property": "surface energy and work function", "of": {"face": "(0 1 0)", "terminations": ["AuZn, with Ir at 2.06 Å beneath it as cut", "Ir, with Zn at 0.17 Å beneath it as cut"]}, "method": {"name": "r²SCAN on a slab", "program": "dft", "known_error": "In our r²SCAN tests, work functions were 0.2 eV too low on average and up to 0.7 (37 faces of 16 crystals), and five elements' mean surface energies within 21% of measurement; compounds' are untested."}, "notes": ["The surface stress is rough: in our test on one face of a metal, it went from 0.8 to 1.9 N/m with the mesh and the thickness.", "The cut breaks 15.1 Au–Zn (2.73 Å), 15.1 Ir–Au (2.95 Å), 15.1 Ir–Zn (2.59 Å) and 15.1 Zn–Zn (3.07 Å) bonds per nm², for the two new faces together.", "The slab's two sides differ, so its energy and stress are their means, and any pair of numbers is in the order of the terminations.", "The slab is bare and stoichiometric. A learned potential (PET-OMat) chose its cut and starting positions, from which r²SCAN relaxed it, with its middle held. A reconstruction may have been missed, and no other thickness was tried.", "The values leave out spin–orbit coupling."], "structure": {"cell": {"a": 4.218, "b": 12.714, "c": 3.15}, "sites": [["Ir", "4i", 0, 0.3382, 0], ["Au", "2a", 0, 0, 0], ["Zn", "2c", 0.5, 0, 0.5], ["Zn", "4j", 0, 0.1751, 0.5]], "relaxed_in": "r²SCAN", "starting_structure": "a calculated one from the Alexandria database", "slab": {"atoms": 12, "thickness_A": 12.7, "surface_cell": {"a": 3.15, "b": 4.22, "gamma": 90.0}}}, "values": {"mean_surface_energy_J_per_m2": 1.78, "work_function_eV": [4.91, 5.04], "mean_tensile_surface_stress_averaged_over_directions_N_per_m": 3.0, "outer_atoms_move_out_from_slab_middle_A": [{"Au": -0.03, "Zn": 0.05}, {"Ir": -0.2}]}, "ground_state": {"method": "r²SCAN", "program": "dft", "energy_above_hull_meV_per_atom": 0, "magnetic_order": "none"}, "run_times": {"this_property": ["The learned potential PET-OMat, first guess at the structure, which DFT may not use (6 atoms): 12 s on 4 vCPUs (Intel Xeon).", "The learned potential PET-OMat, screening and relaxations of candidate slabs, 3 runs (at most 112 atoms): from 26 s (1 face) to 3.5 min (13 faces) on 16 vCPUs, summing to 4.5 min.", "r²SCAN relaxation in a fixed cell, 4 runs (cell with vacuum): from 24 s (12 atoms, 108 k-points, 3 steps) to 97 s (48 atoms, 36 k-points, 4 steps) on 16 vCPUs (Intel Xeon), summing to 3.8 min.", "r²SCAN single point, 7 runs: from 18 s (6 atoms, 2,574 k-points) to 2.8 min (48 atoms, 90 k-points, cell with vacuum) on 16 vCPUs (Intel Xeon), summing to 7.6 min.", "r²SCAN single point (12 atoms, 234 k-points, cell with vacuum): 2.9 min on 4 vCPUs (Intel Xeon).", "Together these used 4.4 vCPU-hours.", "These runs were for 4 cuts of its faces together."]}}